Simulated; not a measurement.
{"formula": "MgZrRuPt", "space_group": "F-43m", "property": "orbital make-up of the electronic states", "method": {"name": "r²SCAN, with Löwdin's projections of the states", "program": "our DFT code", "known_error": "In our tests on 61 crystals, our DFT code and VASP agreed within 0.05 eV on a centre and 1 point on a share nine times in ten, but another choice of orbitals often changes a share by 10 to 60% of itself, and typically moves a centre by 0.1 eV, or by 0.3 for an early metal's d and 0.7 for a metal's p."}, "notes": ["Our DFT code projects the states on free atoms' orbitals, made orthogonal by Löwdin's method, and our own script averages over energy, so counts and shares are approximate.", "A shell's centre is the mean energy of the middle 80% of its filled states, over all its element's atoms, and its marks are the means around their 10% and 90% points. Its count includes its share of the bonds, so a formally empty shell has one too.", "Energies are from the Fermi level, and states are counted down to −12 eV, or −17 for Zr 4d. A shell may have gaps between its marks, so its centre is a mean and needn't be a level. Weight in a distant band can pull a mark far out, and the centre too.", "Densities of states are of both spins, and are converged to about 5%, except beside narrow peaks and in dips. Those at the Fermi level are averaged over about 0.1 eV, so beside a steep edge they take in its tail.", "The rest of the states lies in shells that aren't named, such as most elements' outer s, or in no orbital, as between the atoms. Most metals' empty p shells aren't projected on, so their neighbours' counts and shares take in part of that weight.", "These states are calculated without spin–orbit coupling, which would split Pt 5d."], "structure": {"cell": {"a": 6.41}, "sites": [["Mg", "4a", 0, 0, 0], ["Zr", "4b", 0.5, 0.5, 0.5], ["Ru", "4c", 0.25, 0.25, 0.25], ["Pt", "4d", 0.75, 0.75, 0.75]], "relaxed_in": "r²SCAN", "starting_structure": "a calculated one from the Alexandria database"}, "values": {"filled_shells": {"Zr 4d": {"electrons_per_atom": 3.0, "centre_eV": -3.13, "lower_mark_eV": -5.3, "upper_mark_eV": -0.9}, "Ru 4d": {"electrons_per_atom": 7.7, "centre_eV": -2.15, "lower_mark_eV": -4.3, "upper_mark_eV": -1.2}, "Pt 5d": {"electrons_per_atom": 9.0, "centre_eV": -4.27, "lower_mark_eV": -5.2, "upper_mark_eV": -2.5}}, "states_at_the_fermi_level_per_eV_per_atom": 0.13, "mean_states_per_eV_per_atom_in_ranges_from_the_fermi_level": {"−1.5 to 0 eV": 0.46, "−0.3 to 0 eV": 0.11, "0 to 0.3 eV": 0.22, "0 to 1.5 eV": 0.58}, "shares_at_the_fermi_level_percent": {"Ru 4d": 29, "Zr 4d": 28, "Pt 5d": 14, "the rest": 29}, "states_at_the_fermi_level_per_eV_per_atom_of_its_element": {"Zr 4d": 0.15, "Ru 4d": 0.16, "Pt 5d": 0.077}}, "ground_state": {"method": "r²SCAN", "program": "our DFT code", "energy_above_hull_meV_per_atom": 52, "magnetic_order": "none"}, "notes_on_the_results": {"notes": ["Within 1.5 eV of the Fermi level the density of states, per eV and atom and averaged over about 0.1 eV, is highest (1.29) at the lower end of that range. Within 1.5 eV of the Fermi level it is lowest (0.10) at −0.10 eV."]}, "run_times": {"this_property": ["Our DFT code, r²SCAN single point with density of states (4 atoms, 10×10×10 k-mesh, 18×18×18 k-mesh for the density of states): 26 s on 4 vCPUs (Intel Xeon)."]}}